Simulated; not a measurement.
{"formula": "CaCuP2O7", "space_group": "P2_1/c", "property": "magnetic ordering temperature, exchange couplings and magnons", "method": {"name": "r²SCAN+U (U = 3 eV on Cu) fit to collinear orders' energies, with a classical Monte Carlo", "program": "The DFT code and UppASD 6.0.2", "known_error": "Our tests had too few crystals with such spins to give its error."}, "notes": ["These values belong to the calculated collinear order, which may well not be the real one, and another order would have others.", "The couplings are from the energies of collinear orders, with the relaxed crystal held. 14 runs were made, in cells of up to 88 atoms. The k-meshes have 12 to 24 points.", "Without a U, this fit gave KCuF₃ five times its measured temperature, so with spins on Cu its temperatures may be far too high.", "The model leaves out anisotropy, which can hold a collinear order against a small gain.", "The Curie–Weiss temperature is much rougher than an ordering temperature, and can have the wrong sign where couplings compete.", "A coupling's neighbours are the number of such pairs that an atom of its first site has, on average.", "With the same couplings, quantum spins S would have mean-field and Curie–Weiss temperatures (S + 1)/S times as large as these classical ones.", "With a U the couplings and magnons may still be too strong. Classical spins order too low, which can hide that in the temperature.", "The remaining notes are on the crystal's structure and ground state.", "In our tests on ten oxides and oxychlorides of divalent Cu, the gap in r²SCAN with a U missed measured ones by 0.4 eV on average, and was from 1.0 too narrow to 0.4 too wide.", "r²SCAN+U can choose the wrong magnetic order, or give one to a crystal that really has none."], "caution": "The crystal's structure or ground state is in some doubt; see the notes after the results.", "structure": {"cell": {"a": 5.225, "b": 8.044, "c": 13.274, "beta": 111.66}, "sites": [["Ca", "4e", 0.013, 0.179, 0.2245], ["Cu", "4e", 0.3134, 0.6402, 0.6105], ["P", "4e", 0.3267, 0.2017, 0.0154], ["P", "4e", 0.4121, 0.0275, 0.6647], ["O", "4e", 0.1151, 0.1861, 0.9025], ["O", "4e", 0.1802, 0.0434, 0.7064], ["O", "4e", 0.2511, 0.1026, 0.0996], ["O", "4e", 0.3112, 0.1056, 0.5461], ["O", "4e", 0.3286, 0.6225, 0.7657], ["O", "4e", 0.3739, 0.6655, 0.4715], ["O", "4e", 0.4981, 0.6497, 0.1548]], "relaxed_in": "r²SCAN+U (U = 3 eV on Cu)", "starting_structure": "a measured one from the Crystallography Open Database"}, "values": {"neel_temperature_K": null, "mean_field_temperature_K": null, "curie_weiss_temperature_K": -0.54, "model_keeps_the_order": false, "magnon_bandwidth_meV": null, "mean_spins_with_what_they_induce_μB": {"Cu": 1.0}, "chief_couplings": [{"pair": "Cu–Cu", "distance_Å": 4.66, "neighbours": 1, "spins": "parallel", "J_meV": 0.36}, {"pair": "Cu–Cu", "distance_Å": 5.22, "neighbours": 2, "spins": "parallel", "J_meV": -0.01}, {"pair": "Cu–Cu", "distance_Å": 5.33, "neighbours": 2, "spins": "opposed", "J_meV": -0.23}, {"pair": "Cu–Cu", "distance_Å": 6.87, "neighbours": 2, "spins": "opposed", "J_meV": -0.02}]}, "ground_state": {"method": "r²SCAN+U", "program": "dft", "energy_above_hull_meV_per_atom": 0, "magnetic_order": "antiferromagnetic", "kind_of_order_is_decided_in_this_method": false}, "notes_on_the_results": {"notes": ["They are fitted to E = −Σ J e·e over pairs of unit vectors, so a positive J favours parallel spins. There are 7 couplings, out to 7.0 Å, which take in those of longer bonds. Of the couplings, 3 are too small to tell from none, and taken as none. The fit misses the energies by 0.01 meV per spin, where those energies span 0.83 meV per spin.", "All of one atom's couplings add up to: Cu +0.83 meV. In such a sum each counts as positive where it favours this order. In the model, parallel spins lie 0.48 meV per spin above this order, with the structure held.", "Cooled in UppASD, the model ends in another collinear order, 0.02 meV per spin below this order. That gain is 3.7% of the cooled state's energy. In that state the Cu–Cu pairs at 5.22 Å that are parallel in this order have a mean cosine of −1.00.", "In a classical Monte Carlo (UppASD) the cooled state orders at 1.6 K, against 3.3 K in mean field. Since that state isn't the collinear order that was calculated, neither of its temperatures is given as a value.", "The remaining notes are on the crystal's structure and ground state.", "The magnetic order is undecided, since the lowest states are too close to rank with confidence.", "The gap depends on the order: in r²SCAN+U and on the same k-points, another state, with a net moment of 0.5 μB per formula unit, has a gap that is 0.08 eV narrower."]}, "run_times": {"this_property": ["r²SCAN+U single point, 14 runs (spin-polarised): from 19 s (44 atoms, 24 k-points) to 45 s (88 atoms, 12 k-points) on 16 vCPUs (AMD EPYC), summing to 7.7 min.", "UppASD, classical Heisenberg Monte Carlo temperature scan with the model's ground state (4 spins and 14 couplings per cell, supercells of some thousands of spins): 18 s on 16 vCPUs (Intel Xeon).", "Together these used 2.1 vCPU-hours."]}}